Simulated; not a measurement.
{"formula": "C26H38N6S2", "space_group": "P-1", "property": "electric field gradients and quadrupole couplings", "method": {"name": "r²SCAN+rVV10", "program": "dft", "known_error": "In our tests on 74 crystals, 83 quadrupole couplings of various elements lay typically 10% from the measured ones, and within 25% four times in five, though small ones can be far off."}, "notes": ["The gradients are for atoms at rest. Vzz is the tensor's principal value of largest size. A coupling is the size of eQVzz/h, for the isotope's tabulated quadrupole moment Q (Stone, IAEA, INDC(NDS)-0833, 2021). A site's number counts its element's sites in the structure's order.", "Our tests had no ²H, and no ¹⁴N in a molecule. Where water or a CH₃, NH₃ or NH₄ group turns, a measured coupling is an average, and can be far smaller.", "The remaining notes are on the crystal's structure and ground state.", "In a crystal of molecules, the gap in r²SCAN+rVV10 was typically 35 to 45% narrower than by G₀W₀ in our tests."], "caution": "Some of these results are doubtful; see the notes after them.", "structure": {"cell": {"a": 7.77, "b": 8.793, "c": 10.518, "alpha": 72.11, "beta": 76.43, "gamma": 67.06}, "sites": [["C", "2i", 0.0233, 0.3611, 0.1148], ["C", "2i", 0.034, 0.69, 0.381], ["C", "2i", 0.0549, 0.7666, 0.4716], ["C", "2i", 0.1012, 0.1512, 0.447], ["C", "2i", 0.1454, 0.3064, 0.6244], ["C", "2i", 0.188, 0.3955, 0.0168], ["C", "2i", 0.1884, 0.9135, 0.8812], ["C", "2i", 0.2026, 0.6056, 0.2896], ["C", "2i", 0.2753, 0.7912, 0.7885], ["C", "2i", 0.2793, 0.1468, 0.4541], ["C", "2i", 0.3013, 0.226, 0.5422], ["C", "2i", 0.3074, 0.605, 0.8586], ["C", "2i", 0.3063, 0.8187, 0.1053], ["H", "2i", 0.0068, 0.5788, 0.8007], ["H", "2i", 0.0634, 0.224, 0.157], ["H", "2i", 0.0568, 0.8985, 0.9387], ["H", "2i", 0.0863, 0.0876, 0.379], ["H", "2i", 0.1645, 0.3665, 0.6937], ["H", "2i", 0.1523, 0.0432, 0.8185], ["H", "2i", 0.1941, 0.7642, 0.4758], ["H", "2i", 0.1652, 0.6758, 0.0826], ["H", "2i", 0.1956, 0.4856, 0.2854], ["H", "2i", 0.184, 0.8344, 0.7103], ["H", "2i", 0.2282, 0.3215, 0.9402], ["H", "2i", 0.3103, 0.3513, 0.0703], ["H", "2i", 0.3319, 0.5779, 0.3296], ["H", "2i", 0.3484, 0.5297, 0.7828], ["H", "2i", 0.3892, 0.977, 0.9406], ["H", "2i", 0.3998, 0.0807, 0.3912], ["H", "2i", 0.4107, 0.8023, 0.7361], ["H", "2i", 0.4255, 0.5546, 0.9172], ["H", "2i", 0.4394, 0.2251, 0.548], ["N", "2i", 0.1442, 0.5773, 0.9527], ["N", "2i", 0.2145, 0.7069, 0.1511], ["N", "2i", 0.3088, 0.9007, 0.974], ["S", "2i", 0.4181, 0.8597, 0.2057]], "relaxed_in": "r²SCAN+rVV10", "starting_structure": "a measured one from the Crystallography Open Database"}, "values": {"sites": {"C1": {"Vzz_1e21_V_per_m2": 2.15, "asymmetry": 0.31}, "C2": {"Vzz_1e21_V_per_m2": 2.7, "asymmetry": 0.41}, "C3": {"Vzz_1e21_V_per_m2": 2.96, "asymmetry": 0.15}, "C4": {"Vzz_1e21_V_per_m2": 3.12, "asymmetry": 0.08}, "C5": {"Vzz_1e21_V_per_m2": 2.77, "asymmetry": 0.2}, "C6": {"Vzz_1e21_V_per_m2": 2.21, "asymmetry": 0.23}, "C7": {"Vzz_1e21_V_per_m2": 3.04, "asymmetry": 0.35}, "C8": {"Vzz_1e21_V_per_m2": 3.05, "asymmetry": 0.44}, "C9": {"Vzz_1e21_V_per_m2": -0.56, "asymmetry": 0.98}, "C10": {"Vzz_1e21_V_per_m2": 2.97, "asymmetry": 0.14}, "C11": {"Vzz_1e21_V_per_m2": 3.03, "asymmetry": 0.1}, "C12": {"Vzz_1e21_V_per_m2": 2.25, "asymmetry": 0.17}, "C13": {"Vzz_1e21_V_per_m2": 2.63, "asymmetry": 0.45}, "H1": {"Vzz_1e21_V_per_m2": 2.57, "asymmetry": 0.06, "isotope": "2H", "quadrupole_coupling_size_MHz": 0.178, "highest_NQR_line_MHz": 0.136}, "H2": {"Vzz_1e21_V_per_m2": 2.7, "asymmetry": 0.05, "isotope": "2H", "quadrupole_coupling_size_MHz": 0.187, "highest_NQR_line_MHz": 0.142}, "H3": {"Vzz_1e21_V_per_m2": 2.68, "asymmetry": 0.07, "isotope": "2H", "quadrupole_coupling_size_MHz": 0.185, "highest_NQR_line_MHz": 0.142}, "H4": {"Vzz_1e21_V_per_m2": 2.87, "asymmetry": 0.05, "isotope": "2H", "quadrupole_coupling_size_MHz": 0.198, "highest_NQR_line_MHz": 0.151}, "H5": {"Vzz_1e21_V_per_m2": 2.87, "asymmetry": 0.06, "isotope": "2H", "quadrupole_coupling_size_MHz": 0.198, "highest_NQR_line_MHz": 0.152}, "H6": {"Vzz_1e21_V_per_m2": 2.68, "asymmetry": 0.07, "isotope": "2H", "quadrupole_coupling_size_MHz": 0.185, "highest_NQR_line_MHz": 0.142}, "H7": {"Vzz_1e21_V_per_m2": 2.86, "asymmetry": 0.07, "isotope": "2H", "quadrupole_coupling_size_MHz": 0.198, "highest_NQR_line_MHz": 0.152}, "H8": {"Vzz_1e21_V_per_m2": 2.56, "asymmetry": 0.25, "isotope": "2H", "quadrupole_coupling_size_MHz": 0.177, "highest_NQR_line_MHz": 0.144}, "H9": {"Vzz_1e21_V_per_m2": 2.7, "asymmetry": 0.06, "isotope": "2H", "quadrupole_coupling_size_MHz": 0.187, "highest_NQR_line_MHz": 0.143}, "H10": {"Vzz_1e21_V_per_m2": 2.74, "asymmetry": 0.03, "isotope": "2H", "quadrupole_coupling_size_MHz": 0.189, "highest_NQR_line_MHz": 0.143}, "H11": {"Vzz_1e21_V_per_m2": 2.52, "asymmetry": 0.07, "isotope": "2H", "quadrupole_coupling_size_MHz": 0.174, "highest_NQR_line_MHz": 0.134}, "H12": {"Vzz_1e21_V_per_m2": 2.7, "asymmetry": 0.06, "isotope": "2H", "quadrupole_coupling_size_MHz": 0.186, "highest_NQR_line_MHz": 0.142}, "H13": {"Vzz_1e21_V_per_m2": 2.69, "asymmetry": 0.06, "isotope": "2H", "quadrupole_coupling_size_MHz": 0.186, "highest_NQR_line_MHz": 0.142}, "H14": {"Vzz_1e21_V_per_m2": 2.54, "asymmetry": 0.06, "isotope": "2H", "quadrupole_coupling_size_MHz": 0.176, "highest_NQR_line_MHz": 0.135}, "H15": {"Vzz_1e21_V_per_m2": 3.12, "asymmetry": 0.21, "isotope": "2H", "quadrupole_coupling_size_MHz": 0.216, "highest_NQR_line_MHz": 0.173}, "H16": {"Vzz_1e21_V_per_m2": 2.89, "asymmetry": 0.05, "isotope": "2H", "quadrupole_coupling_size_MHz": 0.2, "highest_NQR_line_MHz": 0.152}, "H17": {"Vzz_1e21_V_per_m2": 2.77, "asymmetry": 0.03, "isotope": "2H", "quadrupole_coupling_size_MHz": 0.191, "highest_NQR_line_MHz": 0.145}, "H18": {"Vzz_1e21_V_per_m2": 2.71, "asymmetry": 0.07, "isotope": "2H", "quadrupole_coupling_size_MHz": 0.187, "highest_NQR_line_MHz": 0.143}, "H19": {"Vzz_1e21_V_per_m2": 2.85, "asymmetry": 0.05, "isotope": "2H", "quadrupole_coupling_size_MHz": 0.197, "highest_NQR_line_MHz": 0.15}, "N1": {"Vzz_1e21_V_per_m2": -10.1, "asymmetry": 0.03, "Vzz_axis": "at 71° to its shortest bond (to C)", "isotope": "14N", "quadrupole_coupling_size_MHz": 4.98, "highest_NQR_line_MHz": 3.76}, "N2": {"Vzz_1e21_V_per_m2": -7.84, "asymmetry": 0.41, "Vzz_axis": "at 87° to the line to its nearest atom, an H", "isotope": "14N", "quadrupole_coupling_size_MHz": 3.88, "highest_NQR_line_MHz": 3.3}, "N3": {"Vzz_1e21_V_per_m2": -8.47, "asymmetry": 0.37, "Vzz_axis": "at 86° to the line to its nearest atom, an H", "isotope": "14N", "quadrupole_coupling_size_MHz": 4.19, "highest_NQR_line_MHz": 3.53}, "S": {"Vzz_1e21_V_per_m2": 21.7, "asymmetry": 0.49, "isotope": "33S", "quadrupole_coupling_size_MHz": 36.4, "highest_NQR_line_MHz": 18.9}}}, "ground_state": {"method": "r²SCAN+rVV10", "program": "dft", "energy_above_hull_meV_per_atom": 136, "magnetic_order": "none"}, "notes_on_the_results": {"notes": ["By Löwdin's projections, N1's p orbital along the axis of Vzz holds 1.64 electrons, and the two across it 1.14 each on average; N2's p orbital along the axis of Vzz holds 1.61 electrons, and the two across it 1.23 each on average; N3's p orbital along the axis of Vzz holds 1.63 electrons, and the two across it 1.22 each on average. These counts move charge from anions to cations, so they compare only between sites with like neighbours, and to about 0.03 electron. In our tests such counts followed large changes of a gradient, but not always those of about 10%.", "Where the asymmetry is near 1, Vzz's sign and axis say little."]}, "run_times": {"this_property": ["r²SCAN+rVV10 single point with electric field gradients (72 atoms, 75 k-points): 28 s on 16 vCPUs (AMD EPYC).", "r²SCAN+rVV10 single point (72 atoms, 75 k-points): 51 s on 16 vCPUs (AMD EPYC).", "Together these used 21 vCPU-minutes."]}}